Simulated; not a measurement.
{"series": "Core levels after a step on several surfaces: first SiH(NMe₂)₃ binds at X–H and loses NMe₂ as HNMe₂; and in this step the radical H takes a hydrogen from the grafted group's central atom", "what_changes": "the surface", "about": "These values are gathered from the members' own records, and the series may have further members that aren't given here. A pair of members is compared in the methods that have both. The methods disagree on it if two put it in opposite orders, each by more than any stated margin, and it's otherwise too close to tell if one is within that margin. Signs are counted likewise. A percentage is null where the mean size is within the margin. Agreement between methods doesn't show that they're right.", "quantities": [{"quantity": "Si 2p3/2 binding energy from the clean face's vacuum level, in eV", "methods_and_checks": ["Plane-wave PAW DFT in VASP 6.6.1, as the difference of total energies with and without a core hole, corrected on a surface for the hole's periodic images. Each functional takes the same structure, which r²SCAN+rVV10 in our DFT code relaxed, mostly from a learned potential's proposal. Each element's binding energies are tied to one measured line, so the functionals' agreement on their size shows little, and it's their changes between members that test them. The runs have a frozen core, and on our test molecules r²SCAN's 2p shifts of Al, Si, P and S were on average 6 to 7% larger than all-electron PySCF's, by up to 0.6 eV, and some metals' were off by as large a share or more. A small shift whose initial- and final-state parts nearly cancel can be off by a larger one. A member with unlike atoms of an element gives the sort that its note names. Unless the quantity names an element, that atom can be of another element from one member to the next, as the one that binds comes first. Outside metals each face has its own zero, its vacuum level, so a change of binding energy between faces includes that of their potentials, and spectra wouldn't show it as it stands. Members can differ in their site and coverage, and their own records have the known errors."], "members": [{"member": "α-cristobalite SiO₂(101) with 4.9 single silanols per nm²", "note": "2p3/2 of Si in C4H12N2Si, bonded to 2 N, and to O of the surface; its sort is unchecked against measurements", "r²SCAN": 106.93, "HSE06": 107.04, "PBEsol": 106.82}, {"member": "β-Si₃N₄(0001) with 6.0 NH₂ and 6.0 NH per nm²", "note": "2p3/2 of Si in C4H12N2Si, bonded to 2 N, and to N of the surface; its sort is unchecked against measurements", "r²SCAN": 104.73, "HSE06": 104.85, "PBEsol": 104.61}], "agreement": {"margin": 0.1, "all methods": {"on_each_member's_sign": {"agree": 2, "disagree": 0}, "on_each_pair's_order": {"agree": 1, "disagree": 0}}, "HSE06 against r²SCAN": {"on_each_member's_sign": {"agree": 2, "disagree": 0}, "on_each_pair's_order": {"agree": 1, "disagree": 0}, "mean_difference": 0.115, "mean_absolute_difference_as_percent_of_the_mean_size": 0.1, "mean_absolute_difference_in_changes_between_members_as_percent_of_their_mean_size": 0.5}, "PBEsol against r²SCAN": {"on_each_member's_sign": {"agree": 2, "disagree": 0}, "on_each_pair's_order": {"agree": 1, "disagree": 0}, "mean_difference": -0.115, "mean_absolute_difference_as_percent_of_the_mean_size": 0.1, "mean_absolute_difference_in_changes_between_members_as_percent_of_their_mean_size": 0.5}}}, {"quantity": "N 1s binding energy from the clean face's vacuum level, in eV", "methods_and_checks": ["Plane-wave PAW DFT in VASP 6.6.1, as the difference of total energies with and without a core hole, corrected on a surface for the hole's periodic images. Each functional takes the same structure, which r²SCAN+rVV10 in our DFT code relaxed, mostly from a learned potential's proposal. Each element's binding energies are tied to one measured line, so the functionals' agreement on their size shows little, and it's their changes between members that test them. The runs have a frozen core, and on our test molecules r²SCAN's 2p shifts of Al, Si, P and S were on average 6 to 7% larger than all-electron PySCF's, by up to 0.6 eV, and some metals' were off by as large a share or more. A small shift whose initial- and final-state parts nearly cancel can be off by a larger one. A member with unlike atoms of an element gives the sort that its note names. Unless the quantity names an element, that atom can be of another element from one member to the next, as the one that binds comes first. Outside metals each face has its own zero, its vacuum level, so a change of binding energy between faces includes that of their potentials, and spectra wouldn't show it as it stands. Members can differ in their site and coverage, and their own records have the known errors."], "members": [{"member": "α-cristobalite SiO₂(101) with 4.9 single silanols per nm²", "note": "1s of N in C4H12N2Si, bonded to 2 C and Si; the mean of 1 at 404.13 and 1 at 404.41 in r²SCAN; its sort is unchecked against measurements", "r²SCAN": 404.27, "HSE06": 404.31, "PBEsol": 404.41}, {"member": "β-Si₃N₄(0001) with 6.0 NH₂ and 6.0 NH per nm²", "note": "1s of N in C4H12N2Si, bonded to 2 C and Si; its sort is unchecked against measurements", "r²SCAN": 402.69, "HSE06": 402.71, "PBEsol": 402.81}], "agreement": {"margin": 0.1, "all methods": {"on_each_member's_sign": {"agree": 2, "disagree": 0}, "on_each_pair's_order": {"agree": 1, "disagree": 0}}, "HSE06 against r²SCAN": {"on_each_member's_sign": {"agree": 2, "disagree": 0}, "on_each_pair's_order": {"agree": 1, "disagree": 0}, "mean_difference": 0.03, "mean_absolute_difference_as_percent_of_the_mean_size": 0.0, "mean_absolute_difference_in_changes_between_members_as_percent_of_their_mean_size": 1.3}, "PBEsol against r²SCAN": {"on_each_member's_sign": {"agree": 2, "disagree": 0}, "on_each_pair's_order": {"agree": 1, "disagree": 0}, "mean_difference": 0.13, "mean_absolute_difference_as_percent_of_the_mean_size": 0.0, "mean_absolute_difference_in_changes_between_members_as_percent_of_their_mean_size": 1.3}}}, {"quantity": "C 1s binding energy from the clean face's vacuum level, in eV", "methods_and_checks": ["Plane-wave PAW DFT in VASP 6.6.1, as the difference of total energies with and without a core hole, corrected on a surface for the hole's periodic images. Each functional takes the same structure, which r²SCAN+rVV10 in our DFT code relaxed, mostly from a learned potential's proposal. Each element's binding energies are tied to one measured line, so the functionals' agreement on their size shows little, and it's their changes between members that test them. The runs have a frozen core, and on our test molecules r²SCAN's 2p shifts of Al, Si, P and S were on average 6 to 7% larger than all-electron PySCF's, by up to 0.6 eV, and some metals' were off by as large a share or more. A small shift whose initial- and final-state parts nearly cancel can be off by a larger one. A member with unlike atoms of an element gives the sort that its note names. Unless the quantity names an element, that atom can be of another element from one member to the next, as the one that binds comes first. Outside metals each face has its own zero, its vacuum level, so a change of binding energy between faces includes that of their potentials, and spectra wouldn't show it as it stands. Members can differ in their site and coverage, and their own records have the known errors."], "members": [{"member": "α-cristobalite SiO₂(101) with 4.9 single silanols per nm²", "note": "1s of C in C4H12N2Si, bonded to 3 H and N; its sort is unchecked against measurements", "r²SCAN": 291.11, "HSE06": 291.14, "PBEsol": 291.05}, {"member": "β-Si₃N₄(0001) with 6.0 NH₂ and 6.0 NH per nm²", "note": "1s of C in C4H12N2Si, bonded to 3 H and N; its sort is unchecked against measurements", "r²SCAN": 289.98, "HSE06": 290.0, "PBEsol": 289.92}], "agreement": {"margin": 0.1, "all methods": {"on_each_member's_sign": {"agree": 2, "disagree": 0}, "on_each_pair's_order": {"agree": 1, "disagree": 0}}, "HSE06 against r²SCAN": {"on_each_member's_sign": {"agree": 2, "disagree": 0}, "on_each_pair's_order": {"agree": 1, "disagree": 0}, "mean_difference": 0.025, "mean_absolute_difference_as_percent_of_the_mean_size": 0.0, "mean_absolute_difference_in_changes_between_members_as_percent_of_their_mean_size": 0.9}, "PBEsol against r²SCAN": {"on_each_member's_sign": {"agree": 2, "disagree": 0}, "on_each_pair's_order": {"agree": 1, "disagree": 0}, "mean_difference": -0.06, "mean_absolute_difference_as_percent_of_the_mean_size": 0.0, "mean_absolute_difference_in_changes_between_members_as_percent_of_their_mean_size": 0.0}}}, {"quantity": "shift from the substrate's own line, of a surface atom that the species has changed, in eV", "methods_and_checks": ["Plane-wave PAW DFT in VASP 6.6.1, as the difference of total energies with and without a core hole, corrected on a surface for the hole's periodic images. Each functional takes the same structure, which r²SCAN+rVV10 in our DFT code relaxed, mostly from a learned potential's proposal. Each element's binding energies are tied to one measured line, so the functionals' agreement on their size shows little, and it's their changes between members that test them. The runs have a frozen core, and on our test molecules r²SCAN's 2p shifts of Al, Si, P and S were on average 6 to 7% larger than all-electron PySCF's, by up to 0.6 eV, and some metals' were off by as large a share or more. A small shift whose initial- and final-state parts nearly cancel can be off by a larger one. A member with unlike atoms of an element gives the sort that its note names. Unless the quantity names an element, that atom can be of another element from one member to the next, as the one that binds comes first. Outside metals each face has its own zero, its vacuum level, so a change of binding energy between faces includes that of their potentials, and spectra wouldn't show it as it stands. Members can differ in their site and coverage, and their own records have the known errors."], "members": [{"member": "α-cristobalite SiO₂(101) with 4.9 single silanols per nm²", "note": "1s of surface O bonded to Si, and to Si of the species; its sort is unchecked against measurements", "r²SCAN": -0.31, "HSE06": -0.33, "PBEsol": -0.29}, {"member": "β-Si₃N₄(0001) with 6.0 NH₂ and 6.0 NH per nm²", "note": "1s of surface N bonded to H and Si, and to Si of the species; its sort is unchecked against measurements", "r²SCAN": 0.93, "HSE06": 0.91, "PBEsol": 0.88}], "agreement": {"margin": 0.1, "all methods": {"on_each_member's_sign": {"agree": 2, "disagree": 0}, "on_each_pair's_order": {"agree": 1, "disagree": 0}}, "HSE06 against r²SCAN": {"on_each_member's_sign": {"agree": 2, "disagree": 0}, "on_each_pair's_order": {"agree": 1, "disagree": 0}, "mean_difference": -0.02, "mean_absolute_difference_as_percent_of_the_mean_size": 3.2, "mean_absolute_difference_in_changes_between_members_as_percent_of_their_mean_size": 0.0}, "PBEsol against r²SCAN": {"on_each_member's_sign": {"agree": 2, "disagree": 0}, "on_each_pair's_order": {"agree": 1, "disagree": 0}, "mean_difference": -0.015, "mean_absolute_difference_as_percent_of_the_mean_size": 5.6, "mean_absolute_difference_in_changes_between_members_as_percent_of_their_mean_size": 5.6}}}]}